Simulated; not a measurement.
{"formula": "ZnSiAs2", "space_group": "I-42d", "property": "core-level binding energy in X-ray photoemission", "of": {"line": "Si 2p3/2"}, "method": {"name": "HSE06 without the valence electrons' spin–orbit coupling, with a core electron taken out of one atom in a supercell of 64 atoms, and the valence electrons relaxed (ΔSCF)", "program": "dft", "known_error": "In our tests without moments, this calculation in HSE06 missed 25 measured lines of B to Ti by 0.45 eV on average, mostly on the low side."}, "notes": ["The hole leaves the supercell charged. The DFT code adds 0.17 eV for its periodic images, with the electrons' permittivity of 10.9 to 11.1 that it gives in r²SCAN.", "Counted from the valence band's top, an energy tells as much of that top as of the atom's charge, and a spectrum that is counted from the Fermi level would lie higher.", "The energies are the calculation's own, with no measured line to set their scale. In the supercell, the DFT code's search for a lower state of the electrons was off. Satellites, vibrations and surfaces are left out.", "The remaining notes are on the crystal's structure and ground state.", "The gap in r²SCAN is typically 20 to 30% too narrow, by our tests."], "values": {"binding_energy_from_the_valence_band_top_eV": 99.89, "counted_from": "the valence band's top"}, "structure": {"cell": {"a": 5.606, "c": 10.926}, "sites": [["Zn", "4a", 0, 0, 0], ["Si", "4b", 0, 0, 0.5], ["As", "8d", 0.2628, 0.25, 0.125]], "relaxed_in": "r²SCAN", "starting_structure": "a calculated one from the Materials Project"}, "ground_state": {"method": "r²SCAN", "program": "dft", "energy_above_hull_meV_per_atom": 0, "magnetic_order": "none"}, "notes_on_the_results": {"notes": ["The same calculation in plain r²SCAN gives 101.77 eV. Part of that difference is the core's own, and alike in all of the element's crystals."]}, "run_times": {"this_property": ["HSE06 single point (8 atoms, 72 k-points): 15 s on 16 vCPUs (AMD EPYC).", "r²SCAN DFPT permittivity and Born charges with their ground state (8 atoms, 5×5×5 k-mesh, 8×8×8 k-mesh for the density and further k-points of its own for the field's response): 33 s on 16 vCPUs (AMD EPYC).", "pydefect, image-charge correction: 2 s on 4 vCPUs (AMD EPYC).", "HSE06 ΔSCF core-level binding energy from a ground state and a spin-polarised core-hole run (64 atoms, 9 k-points): 42 min on 32 vCPUs (AMD EPYC).", "r²SCAN single point (8 atoms, 72 k-points): 7 s on 4 vCPUs (AMD EPYC).", "r²SCAN ΔSCF core-level binding energy from a ground state and a spin-polarised core-hole run (64 atoms, 9 k-points): 98 s on 16 vCPUs (AMD EPYC).", "Together these used 23 vCPU-hours."]}}